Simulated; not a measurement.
{"formula": "MgGaAlTe3Se", "space_group": "P1", "property": "effective masses", "method": {"name": "r²SCAN+rVV10 without spin–orbit coupling or phonons, as the bare bands' conductivity masses, averaged over each edge's carriers at 300 K", "program": "The DFT code and BoltzTraP2 26.3.1", "known_error": "In our tests against HSE06 with spin–orbit coupling, r²SCAN's mean masses were 8% off for the electrons of 12 semiconductors and 13% off for the holes of nine, which were mostly too light."}, "notes": ["A carrier's mass is the harmonic mean over directions.", "The distance to the next band is the least at one k-point, among the states within 0.1 eV of the edge.", "Spin–orbit coupling on its heavy atoms can change the masses markedly.", "Coordinates of k are in the reciprocal axes of the conventional cell.", "The remaining notes are on the crystal's structure and ground state.", "The gap in r²SCAN+rVV10 is typically 20 to 30% too narrow, by our tests.", "With spin–orbit coupling a gap in r²SCAN+rVV10 is usually too narrow, so it needn't be nearer the real one than the gap without."], "values": {"electron_mass_mₑ": 0.41, "electron_masses_by_direction_mₑ": {"at 16° from the normal to the ab plane": 0.35, "at 18° from a": 0.42, "at 16° from [01−1]": 0.47}, "electron_density_of_states_mass_mₑ": 0.39, "effective_density_of_conduction_states_at_300_K_per_cm3": 6.2e+18, "conduction_bottom_at": "zone-boundary point k = (0, 0, 0.5)", "distance_to_the_next_conduction_band_eV": 0.71, "hole_mass_mₑ": 0.91, "hole_masses_by_direction_mₑ": {"at 19° from [1−1−1]": 0.49, "at 24° from [110]": 0.97, "at 17° from [101]": 4.5}, "hole_density_of_states_mass_mₑ": 3.4, "effective_density_of_valence_states_at_300_K_per_cm3": 1.6e+20, "valence_top_at": "near k = (0.24, −0.04, 0.14)", "distance_to_the_next_valence_band_eV": 0.03}, "structure": {"cell": {"a": 6.045, "b": 6.12, "c": 7.111, "alpha": 115.19, "beta": 113.92, "gamma": 90.94}, "sites": [["Mg", "1a", 0, 0, 0], ["Ga", "1a", 0.4735, 0.4727, 0.9912], ["Al", "1a", 0.2389, 0.712, 0.4775], ["Te", "1a", 0.0914, 0.5681, 0.7147], ["Te", "1a", 0.5966, 0.1132, 0.7126], ["Te", "1a", 0.8517, 0.858, 0.2654], ["Se", "1a", 0.377, 0.3757, 0.2534]], "relaxed_in": "r²SCAN+rVV10", "starting_structure": "a calculated one from the Open Quantum Materials Database"}, "ground_state": {"method": "r²SCAN+rVV10", "program": "dft", "energy_above_hull_meV_per_atom": 27, "magnetic_order": "none"}, "run_times": {"this_property": ["r²SCAN+rVV10 single point with band energies, 5 runs (7 atoms, 48 k-points): from 12 s (bands at 148 k-points) to 23 s (bands at 298 k-points) on 16 vCPUs (AMD EPYC), summing to 79 s.", "r²SCAN+rVV10 single point with band energies (7 atoms, 48 k-points, bands at 1 k-point): 14 s on 4 vCPUs (AMD EPYC).", "BoltzTraP2, band interpolation and Boltzmann transport (7 atoms, 4 bands, 676 irreducible k-points): 11 s on 4 vCPUs (AMD EPYC).", "Together these used 23 vCPU-minutes."]}}